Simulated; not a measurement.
{"formula": "Sr2RhPaO6", "space_group": "Fm-3m", "property": "band gap", "method": {"name": "HSE06, without phonons or spin–orbit coupling, but for the values that name the coupling", "program": "dft", "known_error": "In our three tests on gaps that end in an empty f level, HSE06 without spin–orbit coupling lay 0 to 1.1 eV above the measured optical gap."}, "notes": ["If this gap lies between the filled and the empty d levels of Rh, excitations within that shell can absorb light far below it.", "The change that spin–orbit coupling makes to the gap is from HSE06 made self-consistent with it.", "The remaining notes are on the crystal's structure and ground state.", "Few compounds of Pa have been made, so a missing competing phase is likelier than usual."], "structure": {"cell": {"a": 8.293}, "sites": [["Sr", "8c", 0.25, 0.25, 0.25], ["Rh", "4a", 0, 0, 0], ["Pa", "4b", 0.5, 0.5, 0.5], ["O", "24e", 0.2424, 0, 0]], "relaxed_in": "r²SCAN", "starting_structure": "a calculated one from the Alexandria database"}, "values": {"band_gap_eV": 3.93, "gap_type": "indirect, but nearly direct", "valence_top_at": "X", "conduction_bottom_at": "Γ", "least_direct_gap_eV": 3.96, "least_direct_gap_at": "X", "band_gap_with_spin_orbit_eV": 3.87, "least_direct_gap_with_spin_orbit_eV": 3.89}, "ground_state": {"method": "r²SCAN", "program": "dft", "energy_above_hull_meV_per_atom": 37, "band_gap_eV": 2.21, "band_gap_with_spin_orbit_eV": 2.13, "magnetic_order": "none"}, "run_times": {"this_property": ["HSE06 single point with band energies, 2 runs (10 atoms, bands at 1 k-point): 14 s (3×3×3 k-mesh) and 25 s (4×4×4 k-mesh) on 16 vCPUs (Intel Xeon).", "HSE06+SOC single point with band energies (10 atoms, 3×3×3 k-mesh, bands at 1 k-point): 83 s on 16 vCPUs (Intel Xeon).", "Together these used 33 vCPU-minutes."]}}